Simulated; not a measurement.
{"formula": "Cu2ZnInS4", "space_group": "I-42m", "property": "electric field gradients and quadrupole couplings", "method": {"name": "r²SCAN", "program": "dft", "known_error": "In our tests on 74 crystals, 83 quadrupole couplings of various elements lay typically 10% from the measured ones, and within 25% four times in five, though small ones can be far off."}, "notes": ["The gradients are for atoms at rest. Vzz is the tensor's principal value of largest size. A coupling is the size of eQVzz/h, for the isotope's tabulated quadrupole moment Q (Stone, IAEA, INDC(NDS)-0833, 2021).", "Spin–orbit coupling is left out, which can move the gradients at and beside In. In our tests it moved some heavy elements' by next to nothing, and Bi's in Bi₂Se₃ by over half."], "caution": "Some of these results are doubtful; see the notes after them.", "structure": {"cell": {"a": 5.393, "c": 10.884}, "sites": [["Cu", "4d", 0, 0.5, 0.25], ["Zn", "2a", 0, 0, 0], ["In", "2b", 0, 0, 0.5], ["S", "8i", 0.2381, 0.2381, 0.1339]], "relaxed_in": "r²SCAN", "starting_structure": "a calculated one from the Alexandria database"}, "values": {"sites": {"Cu": {"Vzz_1e21_V_per_m2": 0.79, "asymmetry": 0.0, "Vzz_axis": "along c", "isotope": "63Cu", "quadrupole_coupling_size_MHz": 4.18, "highest_NQR_line_MHz": 2.09}, "Zn": {"Vzz_1e21_V_per_m2": -0.88, "asymmetry": 0.0, "isotope": "67Zn", "quadrupole_coupling_size_MHz": 2.58, "highest_NQR_line_MHz": 0.775}, "In": {"Vzz_1e21_V_per_m2": 0.03}, "S": {"Vzz_1e21_V_per_m2": 4.3, "asymmetry": 0.35, "isotope": "33S", "quadrupole_coupling_size_MHz": 7.22, "highest_NQR_line_MHz": 3.68}}}, "ground_state": {"method": "r²SCAN", "program": "dft", "energy_above_hull_meV_per_atom": 19, "magnetic_order": "none"}, "notes_on_the_results": {"notes": ["By Löwdin's projections, Cu's d orbitals hold 9.68 electrons, and dxy + dx²−y² − (dxz + dyz)/2 − dz² is +0.01, with z along the axis of Vzz. These counts move charge from anions to cations, so they compare only between sites with like neighbours, and to about 0.03 electron. A positive imbalance makes Vzz more positive, but uneven p orbitals, which aren't counted, often outweigh it.", "At Zn, In and S, a coarser mesh of k-points may change the gradient by up to a quarter, or by 0.04 × 10²¹ V/m² where it is small.", "At In the asymmetry comes out as 0.00, and 115In's coupling and highest NQR line as 0.635 and 0.106 MHz. Only Vzz is given as a value, and it shows only that the gradient is near zero, since in a metal so small a one may be mostly the k-mesh's noise."]}, "run_times": {"this_property": ["r²SCAN single point with electric field gradients (8 atoms, 15×15×15 k-mesh): 22 s on 16 vCPUs (AMD EPYC).", "r²SCAN single point with electric field gradients (8 atoms, 1,152 k-points): 31 s on 4 vCPUs (AMD EPYC).", "r²SCAN single point (8 atoms, 600 k-points): 25 s on 4 vCPUs (AMD EPYC).", "Together these used 9.6 vCPU-minutes."]}}